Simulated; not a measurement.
{"formula": "WCo3", "space_group": "Pmmn", "property": "magnetic moments under pressure", "method": {"name": "r²SCAN, from cells of slightly less and more volume with the shape and atoms relaxed, at 0 K", "program": "dft", "known_error": "In our tests of r²SCAN on three strongly magnetic metals, the net moment's fall with pressure was within 12% of the measured one in two of them, but three times too small in YFe₂, and in 29 crystals whose d ln m/d ln V was 1 or more, another meta-GGA found no magnetic order in half, and typically differed by a factor of two in the rest."}, "notes": ["The values leave out spin–orbit coupling.", "The remaining notes are on the crystal's structure and ground state.", "r²SCAN puts the magnetic metals Cr, Fe and Co too low in energy beside many of their compounds, so one that has been made can seem unstable, most of all where that element is among its competing phases.", "r²SCAN can give a metal moments that are too large, or that the real one lacks, and can choose the wrong order."], "caution": "Some of these results are doubtful; see the notes after them.", "structure": {"origin_choice": 2, "cell": {"a": 4.128, "b": 5.124, "c": 4.39}, "sites": [["W", "2a", 0.25, 0.25, 0.1619], ["Co", "2b", 0.25, 0.75, 0.1828], ["Co", "4e", 0.25, -0.0024, 0.6645]], "relaxed_in": "r²SCAN", "starting_structure": "a calculated one from the Alexandria database"}, "values": {"log_moment_slope_with_log_volume": 2.99, "hydrostatic_bulk_modulus_GPa": 235}, "ground_state": {"method": "r²SCAN", "program": "dft", "energy_above_hull_meV_per_atom": 105, "magnetic_order": "antiferromagnetic"}, "notes_on_the_results": {"notes": ["With 2% less and more volume (steps of 0.02 in ln V), and the shape and atoms relaxed, in the same magnetic order, the pressure changes by +4.95 and −4.45 GPa, which is a bulk modulus of 235 GPa. Each 1% of volume changes a by 0.38%, b by 0.32% and c by 0.30%.", "The integral of the spin density's size, which is 1.08 μB per atom, changes by −5.99% when squeezed and by +5.96% when stretched, so d ln m/d ln V is 2.99.", "Its elastic constants didn't settle whether the structure is mechanically stable, and these results are for it with its symmetry kept.", "The remaining notes are on the crystal's structure and ground state.", "Another structure of this formula, a measured one (COD 1524836) in space group P6_3/mmc, lies 17 meV per atom below the crystal."]}, "run_times": {"this_property": ["r²SCAN relaxation in a fixed cell, 8 runs (16 atoms, 448 k-points, spin-polarised): from 30 s to 54 s (both of those: 3 steps) on 16 vCPUs (AMD EPYC), summing to 5.1 min."]}}